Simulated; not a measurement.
{"formula": "K6Pd3Br4Cl8", "space_group": "Amm2", "property": "effective masses", "method": {"name": "r²SCAN+rVV10 without spin–orbit coupling or phonons, as the bare bands' conductivity masses, averaged over each edge's carriers at 300 K", "program": "The DFT code and BoltzTraP2 26.3.1"}, "notes": ["A carrier's mass is the harmonic mean over directions.", "The distance to the next band is the least at one k-point, among the states within 0.1 eV of the edge.", "Values are capped at 50 mₑ. A heavier mass is only rough, and the interpolation's noise can make it far too light.", "Coordinates of k are in the reciprocal axes of the conventional cell.", "The remaining notes are on the crystal's structure and ground state.", "In our tests on compounds of Rh, Ir, Pd, Pt or Au with oxygen or a halogen, the gap in r²SCAN+rVV10 was typically 30 to 50% narrower than HSE06's, which may itself be too wide."], "caution": "Some of these results are doubtful; see the notes after them.", "values": {"electron_mass_mₑ": 0.9, "electron_masses_by_direction_mₑ": {"along c": 0.56, "along b": 0.71, "along a": 6.9}, "electron_density_of_states_mass_mₑ": 1.3, "effective_density_of_conduction_states_at_300_K_per_cm3": 3.9e+19, "conduction_bottom_at": "zone-boundary point k = (0, 1, 0)", "distance_to_the_next_conduction_band_eV": 0.27, "hole_mass_mₑ": 3.8, "hole_masses_by_direction_mₑ": {"along a": 1.3, "along c": "over 50", "along b": "over 50"}, "hole_density_of_states_mass_mₑ": 5.1, "effective_density_of_valence_states_at_300_K_per_cm3": 2.9e+20, "valence_top_at": "zone-boundary point k = (0, 1, 0)", "distance_to_the_next_valence_band_eV": 0.14}, "structure": {"cell": {"a": 4.079, "b": 31.262, "c": 9.664}, "sites": [["K", "4d", 0, 0.084, 0.001], ["K", "4d", 0, 0.0862, 0.5], ["K", "4d", 0, 0.2452, 0.4931], ["Pd", "2b", 0.5, 0, 0.2514], ["Pd", "4e", 0.5, 0.1675, 0.7482], ["Br", "2b", 0.5, 0, -0.003], ["Br", "2b", 0.5, 0, 0.5051], ["Br", "4e", 0.5, 0.1686, 1.0006], ["Cl", "4e", 0.5, 0.0742, 0.2512], ["Cl", "4e", 0.5, 0.0935, 0.7508], ["Cl", "4e", 0.5, 0.1663, 0.5065], ["Cl", "4e", 0.5, 0.2415, 0.745]], "relaxed_in": "r²SCAN+rVV10", "starting_structure": "a calculated one from the Materials Project"}, "ground_state": {"method": "r²SCAN+rVV10", "program": "dft", "energy_above_hull_meV_per_atom": 1, "magnetic_order": "none"}, "notes_on_the_results": {"notes": ["Holes, whose edge lies at the zone-boundary point k = (0, 1, 0): 1.28 mₑ along a, 220 along c and over 43000 along b, with a harmonic mean of 3.81. Their density-of-states mass, with all bands and valleys, is 5.11 mₑ. At the edge's own wavevector, the next band lies 0.17 eV lower. Among the states within 0.1 eV of the edge, that vertical distance falls to about 0.14 eV.", "The gap of these bands, 1.37 eV, is well under HSE06's with spin–orbit coupling, 2.50, so their edges may be other states than the real ones, or have other shapes."], "on_the_method": {"known_error": "We have no test on bands as narrow as its holes', whose masses depend strongly on the functional, and whose real carriers often hop as small polarons."}}, "run_times": {"this_property": ["r²SCAN+rVV10 single point with band energies, 6 runs (21 atoms, 18 k-points): from 16 s (bands at 24 k-points) to 2.8 min (bands at 320 k-points) on 16 vCPUs, summing to 9.7 min.", "r²SCAN+rVV10 single point with band energies (21 atoms, 18 k-points, bands at 1 k-point): 39 s on 4 vCPUs (Intel Xeon).", "BoltzTraP2, band interpolation and Boltzmann transport (21 atoms, 9 bands, 462 irreducible k-points): 9 s on 4 vCPUs (AMD EPYC).", "Together these used 2.6 vCPU-hours."]}}